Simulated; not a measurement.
{"formula": "Rb2Np3RuO12", "space_group": "P-1", "property": "Mössbauer parameters", "of": {"nucleus": "237Np"}, "method": {"name": "r²SCAN", "program": "dft", "known_error": "In our tests its isomer shifts missed 6 measured ones by 6 mm/s on average, of a range of 92."}, "notes": ["The parameters are for atoms at rest. They are calculated with harder PAW data than usual. Velocities are for the γ ray of 59.54 keV. They are calculated without the U, on the structure and in the magnetic order that r²SCAN+U gave. The coupling is eQVzz, for the ground level's tabulated quadrupole moment Q of +3886 mb (Stone, IAEA, INDC(NDS)-0833, 2021). A site's number counts its element's sites in the structure's order.", "The isomer shift is against NpAl₂, from the density at the nucleus by a straight line that is fitted to the measured shifts of 6 sites. So few sites, of which only one is in a metal, make the known error itself unsure. The one of Np(VI) was missed by 16 mm/s when it was left out of the fit. We haven't compared this nucleus's calculated couplings with measured ones.", "Spin–orbit coupling is left out, which can move the gradients at and beside Np. In our tests it moved some heavy elements' by next to nothing, and Bi's in Bi₂Se₃ by over half.", "The gradients are those of the magnetic state, whose order, uneven filling of the orbitals or slight distortion can give a site a gradient or an asymmetry that the structure's symmetry forbids.", "The line was fitted to shifts from −57 to +35 mm/s, so one outside that range may be further off.", "The remaining notes are on the crystal's structure and ground state.", "The ground state's moments on neptunium are the spins alone, without the orbital moments that spin–orbit coupling brings. The real moments on neptunium, and their order, may be quite different, or they may vanish.", "With spin–orbit coupling a gap in r²SCAN+U is usually too narrow, so it needn't be nearer the real one than the gap without.", "The magnetic orders were compared without spin–orbit coupling, which is strong on Ru, and can change which is lowest.", "r²SCAN+U can choose the wrong magnetic order, or give one to a crystal that really has none."], "caution": "The crystal's structure or ground state is in some doubt; see the notes after the results.", "values": {"sites": {"Np1": {"isomer_shift_mm_per_s": -58, "quadrupole_coupling_mm_per_s": null}, "Np2": {"isomer_shift_mm_per_s": -57, "quadrupole_coupling_mm_per_s": null}, "Np3": {"isomer_shift_mm_per_s": -59, "quadrupole_coupling_mm_per_s": null}}, "mean_isomer_shift_mm_per_s": -58}, "structure": {"cell": {"a": 7.449, "b": 7.451, "c": 7.479, "alpha": 63.16, "beta": 63.05, "gamma": 63.4}, "sites": [["Rb", "2i", 0.1173, 0.6442, 0.6435], ["Np", "1a", 0, 0, 0], ["Np", "1e", 0.5, 0.5, 0], ["Np", "1f", 0.5, 0, 0.5], ["Ru", "1d", 0.5, 0, 0], ["O", "2i", 0.1661, 0.0523, 0.6878], ["O", "2i", 0.192, 0.662, 0.0652], ["O", "2i", 0.1943, 0.0752, 0.0445], ["O", "2i", 0.4268, 0.9489, 0.2937], ["O", "2i", 0.4404, 0.3013, 0.3464], ["O", "2i", 0.4433, 0.3081, 0.9344]], "relaxed_in": "r²SCAN+U (U = 1 eV on Np)", "starting_structure": "a calculated one from the Alexandria database"}, "ground_state": {"method": "r²SCAN+U", "program": "dft", "energy_above_hull_meV_per_atom": 54, "magnetic_order": "ferrimagnetic", "kind_of_order_is_decided_in_this_method": false}, "notes_on_the_results": {"notes": ["At Np1 the calculation gives a quadrupole coupling eQVzz of +23.73 mm/s, from Vzz = +12.1 at 22° to its shortest bond (to O) and η = 0.71, with Vzz in 10²¹ V/m².", "At Np2 the calculation gives a quadrupole coupling eQVzz of −23.34 mm/s, from Vzz = −11.9 at 90° to its shortest bond (to O) and η = 0.96, with Vzz in 10²¹ V/m².", "At Np3 the calculation gives a quadrupole coupling eQVzz of +58.89 mm/s, from Vzz = +30.1 at 16° to its shortest bond (to O) and η = 0.49, with Vzz in 10²¹ V/m².", "No quadrupole coupling is given as a value, since the f shell may be partly filled, and this calculation can't be relied on for which of its orbitals are filled.", "No hyperfine field is given, since at Np it usually comes mostly from the 5f electrons' orbital moment, which needs spin–orbit coupling.", "The remaining notes are on the crystal's structure and ground state.", "The crystal's relaxation began in space group R-3m with 18 atoms in the primitive cell, and didn't keep that symmetry.", "The magnetic order is undecided, since the order that was lowest in rougher runs has no final run on this structure.", "The pattern of the opposed spins is in doubt, since the order that was lowest in rougher runs seems to lack a change of structure by which the ground state gained.", "The electrons with a U may settle in several states, and this is the lowest that a search found in this cell.", "The crystal has moments on Ru, which has no U, and in our tests on such compounds the gap in r²SCAN+U was typically a third of HSE06's."]}, "run_times": {"this_property": ["r²SCAN single point, 2 runs (18 atoms, spin-polarised): 35 s (3×3×3 k-mesh) and 83 s (5×5×5 k-mesh) on 16 vCPUs (Intel Xeon).", "r²SCAN single point with electric field gradients (18 atoms, 5×5×5 k-mesh, spin-polarised, 800 eV cutoff): 4.8 min on 16 vCPUs (Intel Xeon).", "Together these used 1.8 vCPU-hours."]}}